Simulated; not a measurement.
{"formula": "KAgOsBr6", "space_group": "P312", "property": "altermagnetism and spin splitting", "method": {"name": "r²SCAN+rVV10", "program": "dft", "known_error": "Its classing of a given order agreed with a second analysis for all 137 antiferromagnets in our tests, so it is as sure as the calculated order and structure."}, "notes": ["These values belong to the calculated collinear order, which may well not be the real one, and another order would have others.", "In the calculated order, spins are opposed in all of the Os–Os pairs at 6.67 Å and in none at 7.02 Å. The real crystal's pattern can be another.", "The values leave out spin–orbit coupling.", "The remaining notes are on the crystal's structure and ground state.", "Without a U, the gap in r²SCAN+rVV10 of a compound with moments on an open d shell can be several times too narrow.", "The magnetic orders were compared without spin–orbit coupling, which is strong on Os, and can change which is lowest.", "r²SCAN+rVV10 can choose the wrong magnetic order, or give one to a crystal that really has none."], "caution": "The crystal's structure or ground state is in some doubt; see the notes after the results.", "values": {"is_altermagnet": false, "largest_spin_moment_within_a_sphere_μB": 1.19}, "structure": {"cell": {"a": 7.018, "c": 6.672}, "sites": [["K", "1a", 0, 0, 0], ["Ag", "1d", "1/3", "2/3", 0.5], ["Os", "1f", "2/3", "1/3", 0.5], ["Br", "6l", 0.3852, 0.0368, 0.7161]], "relaxed_in": "r²SCAN+rVV10", "starting_structure": "a calculated one from the Alexandria database"}, "ground_state": {"method": "r²SCAN+rVV10", "program": "dft", "energy_above_hull_meV_per_atom": 65, "magnetic_order": "antiferromagnetic"}, "notes_on_the_results": {"notes": ["It isn't an altermagnet, since a translation takes one spin's atoms to the other's, which makes the two spins' bands the same at every k-point. None of the orders that were searched is one.", "The remaining notes are on the crystal's structure and ground state.", "A distortion to a lower symmetry strains the crystal by up to 1.7% and shifts atoms by up to 0.08 Å, which is averaged out in the structure that is given."]}}